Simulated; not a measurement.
{"material": "amorphous SiO₂/largely crystalline HfO₂ with an oxide layer of Mo, at 3.6×10¹⁴ cations/cm²", "family": "thinner and thicker dipole layers between amorphous silica and largely crystalline hafnia", "design": {"dopant": "Mo", "codopant": null, "share": 50, "cations": 4}, "added_cations_1e14_per_cm2": {"Mo": 3.63}, "method": "Learned potentials made this structure. NEP89 quenched the two films, and PET-MAD relaxed them, and then, with every mass set to 25 u, melted the middle of the stack at 5000 K, held it at 3200 K for 4.5 ps, cooled it to 1400 K in 9 ps and then to 100 K, and relaxed it. r²SCAN at 500 eV (PAW, Γ point, dipole correction) then relaxed it for up to 12 steps, towards 0.12 eV/Å. Atoms tagged 0 stayed where the potentials put them, and those tagged 2 moved as one body. The undoped stacks' and crystalline oxides' values were calculated beforehand in the DFT code, with the same PAW files. A threshold shift is the vacuum step of a blank, which is the same stack with a layer of HfO₂, less this stack's. The blank's layer has as many cations as this one. What HSE06 adds to the blank is taken from a blank with eight. No cell was tested for whether bonds still join the silica to the hafnia.", "check_against_measurements": "At this dose the method failed its check. With La, Al and Y, mean shifts from the blank were 0.165 V off, where predicting no shift gives 0.166, though the three came out in the measured order. From the stack with no layer, which wasn't the check's zero, they were 0.05 V off. The measured values were interpolated or scaled from other doses, and the other elements and quantities are unchecked at this one. No measured shift was compared for Mo.", "limits": "There is no silicon channel, gate metal or fixed charge, and the layer was put at the interface by hand. The potentials have no explicit long-range electrostatics. PET-MAD's energies favour large dipoles more than r²SCAN's do, so it probably exaggerates differences between layers. The slab's free faces can set its gap. The melt's height is fixed by an assumed volume for each oxide, which the added thickness mostly repeats.", "note": "This is one small glass. Its step scatters from glass to glass by 0.6 to 1.2 V, depending on the layer, so only the mean of many is a prediction. A state's shares are as the DFT code divides it among the atoms, and another division would give other shares.", "zero_of_the_shifts": "The blank only adds HfO₂ to HfO₂, which should shift nothing, yet its vacuum step lies 0.21 ± 0.05 V from that of the stack with no layer, for an unknown cause. So the zero of these shifts is unsure by about that much, and those from the blank were mostly more negative than the measured ones. This layer's mean shift is negative from the blank and positive from the stack with no layer, so the calculation doesn't show which way it moves a threshold.", "r2SCAN": {"vacuum_step_hafnia_less_silica_eV": -1.945, "slab_gap_eV": 2.299, "highest_filled_state_shares": {"Si": 0.0, "O": 0.93, "Hf": 0.06, "Mo": 0.01}, "lowest_empty_state_shares": {"Si": 0.0, "O": 0.38, "Hf": 0.04, "Mo": 0.58}, "threshold_shift_V": -0.013, "largest_force_left_eV_per_angstrom": 0.065, "dopants": {"Mo": {"effective_coordination_number": 4.18, "oxygen_bond_angstrom": 1.818, "share_of_its_oxygens_on_Si": 0.1, "share_of_its_oxygens_on_Hf": 0.85}}, "Si_O_Si_bridges": 45, "oxygens_on_one_Si": 7, "O_O_bonds": 0}, "structure_from_the_learned_potentials": {"cell_angstrom": [10.5, 10.5, 29.0], "elements": "Si Si Si O Si O Si O O O O Si Si Si Si O O Si O Si Si O O Si O Si O O Si O O Si O Si O Si Si O Si Si Si O O O O O O O O Si O O O O Si O O O O O O O O O O O O O O O O O O Hf Hf O O O O O O O O O Hf O O O O O O O O Hf O O O Hf O Hf O O Hf O Hf Hf Hf O O O Hf O O Hf Hf O O Hf O O Hf Hf O O O Hf Hf O O Hf Hf O Hf O O O O Hf Hf O O Hf O O O O O O O O O O Mo Mo O O Mo O Mo O", "tags": "1011110001110111010111011010011010000100011100000101010010010000010101112111121121112221222121112212112211222222221122221121211112112121121212211111111111111111", "positions_angstrom": [[3.199, 5.672, 11.28], [4.583, 10.281, 6.338], [7.25, 7.779, 10.829], [3.235, 10.304, 12.443], [8.321, 0.041, 11.166], [8.509, 3.736, 10.239], [7.96, 3.932, 8.723], [3.571, 0.845, 5.58], [2.392, 4.998, 7.842], [1.894, 2.494, 12.342], [6.113, 7.006, 9.908], [7.511, 7.203, 13.9], [2.43, 1.911, 6.096], [2.442, 1.092, 11.619], [4.822, 2.973, 10.738], [2.827, 0.943, 10.042], [4.439, 0.126, 7.94], [1.726, 3.982, 12.996], [9.932, 1.533, 7.596], [9.244, 4.7, 13.839], [7.802, 3.063, 11.537], [7.244, 9.422, 10.629], [4.771, 2.489, 9.118], [0.341, 9.399, 11.769], [4.016, 4.352, 10.875], [3.667, 1.329, 8.742], [3.087, 6.57, 9.949], [2.744, 3.464, 5.668], [8.448, 7.494, 6.894], [7.852, 1.462, 11.792], [9.291, 9.709, 12.171], [3.612, 7.319, 6.625], [1.77, 5.124, 11.815], [7.721, 10.218, 6.156], [0.664, 5.128, 5.976], [2.115, 6.365, 8.673], [6.062, 6.389, 8.363], [8.389, 3.849, 12.783], [2.249, 4.91, 6.217], [8.604, 1.15, 8.45], [9.87, 1.815, 5.992], [3.855, 6.644, 12.435], [0.324, 8.618, 10.342], [8.701, 7.077, 10.503], [9.361, 3.34, 5.655], [0.924, 1.578, 5.527], [7.606, 2.42, 8.265], [9.434, 7.773, 8.172], [8.337, 8.736, 5.854], [10.02, 7.423, 9.611], [4.711, 6.505, 7.503], [4.273, 1.85, 11.84], [7.852, 10.403, 7.769], [6.26, 3.396, 11.262], [9.651, 4.77, 6.398], [9.295, 4.494, 7.971], [0.621, 6.282, 9.302], [6.132, 10.405, 5.811], [3.072, 6.178, 5.568], [8.892, 6.286, 13.756], [4.128, 8.732, 6.038], [7.008, 7.414, 7.588], [8.808, 6.131, 6.064], [6.715, 4.896, 8.353], [2.352, 7.602, 7.634], [6.513, 10.079, 18.648], [8.712, 0.802, 5.413], [1.173, 8.488, 12.843], [2.51, 1.845, 7.724], [9.106, 0.627, 9.87], [6.995, 7.606, 12.404], [0.293, 4.257, 13.736], [8.6, 1.665, 23.514], [2.766, 6.858, 19.6], [3.208, 10.286, 19.528], [3.371, 7.206, 14.957], [9.631, 3.111, 17.954], [8.57, 3.416, 21.56], [3.876, 10.418, 17.649], [2.964, 4.325, 13.982], [0.916, 8.651, 23.587], [5.585, 8.143, 16.884], [4.496, 5.404, 19.734], [7.188, 1.817, 19.458], [4.725, 5.153, 22.044], [8.604, 8.657, 23.523], [8.567, 10.404, 21.568], [5.004, 5.266, 16.562], [5.844, 3.406, 21.747], [3.354, 1.658, 23.526], [8.573, 6.915, 21.558], [9.743, 1.558, 19.883], [0.6, 6.91, 21.758], [3.17, 3.497, 19.341], [1.737, 3.183, 17.702], [1.889, 1.714, 19.702], [3.356, 8.648, 23.514], [7.314, 6.906, 23.14], [8.626, 4.213, 15.292], [9.98, 5.161, 22.045], [6.333, 0.649, 16.316], [3.582, 7.094, 17.831], [7.309, 3.411, 23.14], [3.321, 6.887, 21.566], [5.6, 6.406, 18.127], [0.257, 8.899, 17.866], [9.98, 8.656, 22.057], [3.315, 10.41, 21.569], [3.316, 3.398, 21.56], [3.354, 5.144, 23.52], [9.981, 1.659, 22.052], [0.914, 1.659, 23.582], [0.911, 5.159, 23.578], [7.312, 10.408, 23.148], [3.058, 8.319, 13.293], [7.286, 5.295, 19.343], [0.592, 3.409, 21.761], [2.065, 10.404, 23.157], [6.165, 8.654, 23.572], [0.594, 10.406, 21.774], [5.613, 1.465, 18.031], [4.438, 5.475, 14.643], [6.159, 5.157, 23.569], [4.256, 8.636, 19.993], [8.601, 5.165, 23.511], [8.273, 3.507, 19.383], [3.606, 8.693, 16.504], [4.079, 9.59, 14.615], [0.66, 0.516, 17.54], [2.064, 6.901, 23.151], [7.103, 9.417, 16.6], [9.615, 5.181, 19.958], [4.724, 1.658, 22.05], [1.698, 8.755, 19.282], [6.162, 1.664, 23.573], [4.469, 1.438, 19.915], [6.3, 6.23, 14.378], [4.732, 8.652, 22.047], [8.204, 10.473, 19.491], [5.84, 10.408, 21.763], [9.477, 8.66, 19.942], [2.064, 3.405, 23.149], [5.846, 6.903, 21.749], [7.318, 5.955, 16.918], [0.984, 0.347, 11.606], [8.888, 9.806, 17.632], [4.393, 3.026, 17.93], [6.985, 3.268, 17.429], [1.938, 5.119, 19.505], [6.277, 0.482, 13.544], [7.704, 8.45, 14.914], [7.181, 7.632, 19.008], [0.58, 2.059, 18.377], [8.677, 6.788, 19.463], [5.877, 3.796, 14.773], [9.766, 7.042, 18.054], [4.614, 0.732, 13.613], [1.573, 8.673, 16.484], [6.95, 4.414, 16.045], [4.177, 1.855, 14.781]]}, "structure_after_r2SCAN": {"cell_angstrom": [10.5, 10.5, 29.0], "elements": "Si Si Si O Si O Si O O O O Si Si Si Si O O Si O Si Si O O Si O Si O O Si O O Si O Si O Si Si O Si Si Si O O O O O O O O Si O O O O Si O O O O O O O O O O O O O O O O O O Hf Hf O O O O O O O O O Hf O O O O O O O O Hf O O O Hf O Hf O O Hf O Hf Hf Hf O O O Hf O O Hf Hf O O Hf O O Hf Hf O O O Hf Hf O O Hf Hf O Hf O O O O Hf Hf O O Hf O O O O O O O O O O Mo Mo O O Mo O Mo O", "tags": "1011110001110111010111011010011010000100011100000101010010010000010101112111121121112221222121112212112211222222221122221121211112112121121212211111111111111111", "positions_angstrom": [[3.117, 5.604, 11.274], [4.583, 10.281, 6.338], [7.238, 7.702, 10.821], [3.209, 10.216, 12.421], [8.272, -0.004, 11.126], [8.448, 3.718, 10.257], [7.96, 3.932, 8.723], [3.571, 0.845, 5.58], [2.392, 4.998, 7.842], [1.842, 2.421, 12.295], [6.076, 6.97, 9.912], [7.469, 7.047, 13.877], [2.43, 1.911, 6.096], [2.423, 1.024, 11.592], [4.771, 2.936, 10.753], [2.834, 0.89, 10.025], [4.439, 0.126, 7.94], [1.652, 3.893, 12.96], [9.932, 1.533, 7.596], [9.184, 4.556, 13.836], [7.71, 3.002, 11.514], [7.244, 9.337, 10.596], [4.771, 2.489, 9.118], [0.284, 9.359, 11.781], [3.896, 4.27, 10.862], [3.667, 1.329, 8.742], [3.056, 6.548, 9.972], [2.744, 3.464, 5.668], [8.448, 7.494, 6.894], [7.658, 1.388, 11.683], [9.246, 9.729, 12.182], [3.612, 7.319, 6.625], [1.682, 5.073, 11.811], [7.721, 10.218, 6.156], [0.664, 5.128, 5.976], [2.115, 6.365, 8.673], [6.062, 6.389, 8.363], [8.346, 3.665, 12.803], [2.249, 4.91, 6.217], [8.604, 1.15, 8.45], [9.87, 1.815, 5.992], [3.806, 6.545, 12.437], [0.254, 8.562, 10.371], [8.668, 6.977, 10.473], [9.361, 3.34, 5.655], [0.924, 1.578, 5.527], [7.606, 2.42, 8.265], [9.434, 7.773, 8.172], [8.337, 8.736, 5.854], [9.991, 7.367, 9.606], [4.711, 6.505, 7.503], [4.237, 1.798, 11.86], [7.852, 10.403, 7.769], [6.18, 3.433, 11.299], [9.651, 4.77, 6.398], [9.295, 4.494, 7.971], [0.616, 6.257, 9.285], [6.132, 10.405, 5.811], [3.072, 6.178, 5.568], [8.85, 6.142, 13.713], [4.128, 8.732, 6.038], [7.008, 7.414, 7.588], [8.808, 6.131, 6.064], [6.715, 4.896, 8.353], [2.352, 7.602, 7.634], [6.382, 9.861, 18.665], [8.712, 0.802, 5.413], [1.11, 8.445, 12.863], [2.51, 1.845, 7.724], [9.099, 0.608, 9.869], [6.978, 7.527, 12.398], [0.233, 4.124, 13.733], [8.368, 1.467, 23.502], [2.605, 6.645, 19.561], [3.001, 10.078, 19.512], [3.322, 7.079, 14.916], [9.523, 2.909, 17.935], [8.338, 3.218, 21.548], [3.728, 10.215, 17.657], [2.896, 4.215, 13.939], [0.683, 8.453, 23.576], [5.455, 7.929, 16.854], [4.303, 5.194, 19.736], [7.014, 1.628, 19.435], [4.492, 4.955, 22.032], [8.372, 8.459, 23.512], [8.335, 10.206, 21.556], [4.903, 5.068, 16.484], [5.612, 3.208, 21.736], [3.122, 1.46, 23.514], [8.341, 6.717, 21.546], [9.554, 1.381, 19.873], [0.368, 6.712, 21.747], [3.026, 3.32, 19.32], [1.658, 2.926, 17.663], [1.686, 1.57, 19.763], [3.124, 8.45, 23.502], [7.082, 6.708, 23.128], [8.552, 4.095, 15.284], [9.748, 4.963, 22.033], [6.193, 0.425, 16.342], [3.458, 6.884, 17.807], [7.076, 3.213, 23.128], [3.089, 6.689, 21.554], [5.467, 6.178, 18.08], [0.122, 8.681, 17.814], [9.748, 8.458, 22.045], [3.082, 10.212, 21.557], [3.083, 3.2, 21.548], [3.122, 4.946, 23.508], [9.749, 1.461, 22.04], [0.681, 1.461, 23.57], [0.679, 4.961, 23.566], [7.08, 10.21, 23.136], [2.995, 8.234, 13.273], [7.113, 5.088, 19.331], [0.36, 3.211, 21.75], [1.833, 10.206, 23.146], [5.933, 8.456, 23.56], [0.361, 10.208, 21.762], [5.45, 1.244, 18.034], [4.384, 5.343, 14.564], [5.927, 4.959, 23.558], [4.063, 8.451, 19.98], [8.369, 4.967, 23.499], [8.106, 3.298, 19.321], [3.492, 8.494, 16.488], [3.975, 9.489, 14.622], [0.564, 0.274, 17.615], [1.832, 6.703, 23.139], [6.984, 9.205, 16.621], [9.43, 4.989, 19.934], [4.491, 1.46, 22.038], [1.513, 8.521, 19.273], [5.929, 1.466, 23.561], [4.265, 1.222, 19.901], [6.27, 6.041, 14.316], [4.5, 8.454, 22.036], [8.076, 10.296, 19.47], [5.607, 10.21, 21.752], [9.281, 8.444, 19.945], [1.832, 3.207, 23.137], [5.614, 6.705, 21.737], [7.186, 5.766, 16.895], [0.974, 0.273, 11.574], [8.764, 9.613, 17.621], [4.311, 2.868, 17.955], [6.898, 3.075, 17.371], [1.754, 4.918, 19.448], [6.186, 0.483, 13.628], [7.63, 8.258, 14.935], [7.035, 7.418, 18.915], [0.466, 1.866, 18.377], [8.515, 6.589, 19.446], [5.797, 3.622, 14.699], [9.602, 6.849, 18.041], [4.515, 0.664, 13.652], [1.454, 8.45, 16.466], [6.848, 4.233, 15.994], [3.997, 1.746, 14.826]]}, "run_times": ["melt and quench of 2 cells with the learned potential PET-MAD, 64 runs (160 atoms): 2,015 to 5,347 s each on 4 vCPUs (AMD EPYC, Intel Xeon).", "r²SCAN relaxation, 128 runs (160 atoms): 120 to 696 s each on 16 vCPUs (AMD EPYC, Intel Xeon).", "HSE06 single point, 4 runs (160 atoms): 704 to 788 s each on 16 vCPUs (AMD EPYC, Intel Xeon)."]}